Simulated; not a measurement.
{"formula": "CaIrZn2", "space_group": "Cmcm", "property": "orbital make-up of the electronic states", "method": {"name": "r²SCAN, with Löwdin's projections of the states", "program": "our DFT code", "known_error": "In our tests on 61 crystals, our DFT code and VASP agreed within 0.05 eV on a centre and 1 point on a share nine times in ten, but another choice of orbitals often changes a share by 10 to 60% of itself, and typically moves a centre by 0.1 eV, or by 0.3 for an early metal's d and 0.7 for a metal's p."}, "notes": ["Our DFT code projects the states on free atoms' orbitals, made orthogonal by Löwdin's method, and our own script averages over energy, so counts and shares are approximate.", "A shell's centre is the mean energy of the middle 80% of its filled states, over all its element's atoms, and its marks are the means around their 10% and 90% points. Its count includes its share of the bonds, so a formally empty shell has one too.", "In our tests against measurement (in arXiv:1505.05245 and arXiv:2007.11150), r²SCAN put the d states of Zn and Cd 1.6 to 3.2 eV too high.", "Energies are from the Fermi level, and states are counted down to −12 eV, or −17 for Zn 3d. A shell may have gaps between its marks, so its centre is a mean and needn't be a level. Weight in a distant band can pull a mark far out, and the centre too.", "Densities of states are of both spins, and are converged to about 5%, except beside narrow peaks and in dips. Those at the Fermi level are averaged over about 0.1 eV, so beside a steep edge they take in its tail.", "The empty d shell of Ca is projected on for the shares, and not for the counts.", "The d shell of Ca is wide enough to take in part of the neighbours' states, so its weight at the Fermi level can be too high.", "These states are calculated without spin–orbit coupling, which would split Ir 5d."], "caution": "Some of these results are doubtful; see the notes after them.", "structure": {"cell": {"a": 4.176, "b": 10.26, "c": 7.055}, "sites": [["Ca", "4c", 0, 0.066, 0.25], ["Ir", "4c", 0, 0.7827, 0.25], ["Zn", "8f", 0, 0.345, 0.0602]], "relaxed_in": "r²SCAN", "starting_structure": "a calculated one from the Open Quantum Materials Database"}, "values": {"filled_shells": {"Ir 5d": {"electrons_per_atom": 8.8, "centre_eV": -2.25, "lower_mark_eV": -4.4, "upper_mark_eV": -1.1}, "Zn 3d": {"electrons_per_atom": 10.0, "centre_eV": -7.21, "lower_mark_eV": -7.5, "upper_mark_eV": -6.8}}, "states_at_the_fermi_level_per_eV_per_atom": 0.45, "mean_states_per_eV_per_atom_in_ranges_from_the_fermi_level": {"−1.5 to 0 eV": 0.49, "−0.3 to 0 eV": 0.41, "0 to 0.3 eV": 0.4, "0 to 1.5 eV": 0.47}, "shares_at_the_fermi_level_percent": {"Ir 5d": 28, "Ca 3d": 19, "Zn 3d": 1, "the rest": 51}, "states_at_the_fermi_level_per_eV_per_atom_of_its_element": {"Ca 3d": 0.35, "Ir 5d": 0.51, "Zn 3d": 0.012}}, "ground_state": {"method": "r²SCAN", "program": "our DFT code", "energy_above_hull_meV_per_atom": 66, "magnetic_order": "none"}, "notes_on_the_results": {"notes": ["Within 1.5 eV of the Fermi level the density of states, per eV and atom and averaged over about 0.1 eV, is highest (0.97) at the lower end of that range. Within 1.5 eV of the Fermi level it is lowest (0.34) at +0.30 eV.", "The rest of the states lies in shells that aren't named, such as most elements' outer s, or in no orbital, as between the atoms. At the Fermi level it is so large that the named shells are a poor description. Most metals' empty p shells aren't projected on, so their neighbours' counts and shares take in part of that weight.", "The remaining notes are on the crystal's structure and ground state.", "The crystal lies 66 meV per atom above another structure of this formula, one built by analogy with a form of CaIrGa₂, in space group Pnma."]}, "run_times": {"this_property": ["Our DFT code, r²SCAN single point with density of states, 2 runs (8 atoms, 405 k-points, 2,890-point k-mesh for the density of states): 27 to 28 s each on 16 vCPUs (AMD EPYC).", "Of these, the runs added for the analysis of the shells (methods run: r²SCAN) used 7.5 vCPU-minutes.", "Of these, the runs added for the analysis of the Fermi level (methods run: r²SCAN) used 7.2 vCPU-minutes.", "A calculation may also rest on runs that weren't added for it."]}}